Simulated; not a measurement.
{"formula": "AuBrF2", "space_group": "Pnna", "property": "Bader charges", "method": {"name": "r²SCAN+rVV10, with Bader's analysis of the density", "program": "our DFT code", "known_error": "In our tests on over 100 crystals, our DFT code's and VASP's mean charges of an element differed by 0.01 e in the median, and by about 0.3 e at most, in perchlorates, where our DFT code's match a calculation with all the electrons."}, "notes": ["A Bader charge is not an oxidation state: in a salt it's usually smaller, and in an alloy it also counts how the atoms share the space.", "Our own script averages the atoms' charges, and gives any maximum of the density on a bond between two like atoms of a non-metal or metalloid to those atoms.", "The values leave out spin–orbit coupling.", "The remaining notes are on the crystal's structure and ground state.", "In our tests on compounds of Rh, Ir, Pd, Pt or Au with oxygen or a halogen, the gap in r²SCAN+rVV10 was typically 30 to 50% narrower than HSE06's, which may itself be too wide."], "structure": {"cell": {"a": 7.338, "b": 4.211, "c": 9.644}, "sites": [["Au", "4c", 0.25, 0, 0.0813], ["Br", "4d", 0.054, 0.25, 0.25], ["F", "8e", 0.1162, 0.2198, 0.9355]], "relaxed_in": "r²SCAN+rVV10", "starting_structure": "a calculated one from the Open Quantum Materials Database"}, "values": {"mean_charges_e": {"Au": 1.07, "Br": 0.09, "F": -0.58}, "mean_basin_volumes_Å3": {"Au": 18.5, "Br": 26.1, "F": 14.9}}, "ground_state": {"method": "r²SCAN+rVV10", "program": "our DFT code", "energy_above_hull_meV_per_atom": 0, "magnetic_order": "none"}, "run_times": {"this_property": ["Our DFT code, r²SCAN+rVV10 single point with Bader charges (16 atoms, 126 k-points): 52 s on 4 vCPUs (Intel Xeon)."]}}